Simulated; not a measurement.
{"formula": "Sc3Ni2PdSn3", "space_group": "P-62m", "property": "Mössbauer parameters", "of": {"nucleus": "119Sn"}, "method": {"name": "r²SCAN", "program": "dft", "known_error": "In our tests its isomer shifts missed 27 measured ones by 0.12 mm/s on average, and its splittings were typically a quarter off, and too large for tin(II)."}, "notes": ["The parameters are for atoms at rest. Velocities are for the γ ray of 23.87 keV. The splitting has the sign of eQVzz, for the excited level's tabulated quadrupole moment Q of −132 mb (Stone, IAEA, INDC(NDS)-0833, 2021).", "The isomer shift is against CaSnO₃ or SnO₂, from the density at the nucleus by a straight line that is fitted to the measured shifts of 27 sites. How well it ranks similar crystals hasn't been tested.", "Spin–orbit coupling is left out, which can move the gradients at and beside Sn. In our tests it moved some heavy elements' by next to nothing, and Bi's in Bi₂Se₃ by over half.", "Where the asymmetry is near 1, the signs and Vzz's axis say little."], "values": {"sites": {"Sn": {"isomer_shift_mm_per_s": 1.66, "quadrupole_splitting_mm_per_s": 1.02, "Vzz_1e21_V_per_m2": -11.1, "asymmetry": 0.83, "Vzz_axis": "at right angles to c"}}}, "structure": {"cell": {"a": 7.274, "c": 3.599}, "sites": [["Sc", "3f", 0.396, 0, 0], ["Ni", "2d", "1/3", "2/3", 0.5], ["Pd", "1a", 0, 0, 0], ["Sn", "3g", 0.7179, 0, 0.5]], "relaxed_in": "r²SCAN", "starting_structure": "a calculated one from the Open Quantum Materials Database"}, "ground_state": {"method": "r²SCAN", "program": "dft", "energy_above_hull_meV_per_atom": 45, "magnetic_order": "none"}, "notes_on_the_results": {"notes": ["By Löwdin's projections, Sn's valence shell holds 1.40 s and 3.19 p electrons, of which the p orbital along the axis of Vzz holds 1.17 electrons, and the two across it 1.01 each on average. These counts move charge from anions to cations, so they compare only between sites with like neighbours, and to about 0.03 electron. In our tests an imbalance of under 0.2 electron followed the gradient poorly. In a few test crystals an s electron was worth about +3.6 mm/s of shift, and a p electron −0.4."]}, "run_times": {"this_property": ["r²SCAN single point with electric field gradients (9 atoms, 2,783 k-points): 21 s on 16 vCPUs (AMD EPYC).", "r²SCAN single point with electric field gradients (9 atoms, 1,458 k-points): 38 s on 4 vCPUs (AMD EPYC).", "r²SCAN single point (9 atoms, 686 k-points): 22 s on 4 vCPUs (AMD EPYC).", "Together these used 9.6 vCPU-minutes."]}}